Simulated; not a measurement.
{"material": "amorphous Si₈₁B₁₉ oxynitride with 50% N", "family": "silicate glasses and oxynitrides", "design": {"base": "Si", "second": "B", "second_percent": 19, "third": null, "third_percent": 0, "fourth": null, "fourth_percent": 0, "nitrogen": 50}, "nominal_atomic_percent": {"B": 7.53, "N": 30.19, "O": 30.19, "Si": 32.09}, "method": "One cell of this glass, which learned potentials quenched from the melt and DFT then relaxed. One cell's values scatter about the glass's. Springs kept the hot anions from pairing. So fast a quench leaves more disorder than a real glass has, and the composition may really crystallise or unmix. VASP then calculated the cells in r²SCAN+rVV10 at one k-point, without spin. A learned potential proposes how the ions follow a strain or a field, and directions in which it slides are pinned. That can leave one cell's modulus a fifth too high. The moduli are Voigt's averages, an upper bound. Neighbours are counted within 1.32 times the cation's usual distance to its three nearest anions, and their means are over the cations. The mean bond length averages each kind of bond's median. The formation energy is from the elements' crystals and molecules, with no correction. The electrons' responses are plain r²SCAN's. The spectrum is of independent electrons on a finer mesh, with the empty bands raised by HSE06's shift. Tauc's line is fitted where α is 30,000 to 200,000 per cm, and no gap is given where it ends well below the cells' lowest transitions. The index is at 633 nm, from ε∞ in a finite field, with that spectrum's dispersion.", "check_against_measurements": {"summary": "Against measurements on dense films and bulk glasses of oxides and oxynitrides, this method's mean error, and its root-mean-square error in a change, were: density 1% low and 5% (45 cases); Young's modulus 18% low and 21% (29 cases); index 1% high and 3% (34 cases); dielectric constant κ 3% low and 37% (76 cases); Tauc gap 13% low and 23% (31 cases, and 1 with no value). Over amorphous materials of all sorts, they were 1% high and 2% for 50 bond lengths, and 1% high and 13% for 53 coordination numbers. No formation energy or thermal conductivity was compared.", "properties": {"density": {"bar": "met", "least_change_taken_as_resolved": "12%"}, "Young's modulus": {"bar": "missed, with an error in a change of 21% (23% among films), against a bar of 11% and 64% for predicting no change", "least_change_taken_as_resolved": "26%"}, "refractive index": {"bar": "missed, with an error in a change of 4.1% among films, against a bar of 3.5% and 19% for predicting no change", "least_change_taken_as_resolved": "7%"}, "dielectric constant κ": {"bar": "missed, with an error in a change of 37% (45% among films), against a bar of 15% and 90% for predicting no change", "least_change_taken_as_resolved": "57%"}, "Tauc gap": {"bar": "missed, with an error in a change of 23%, against a bar of 9% and 39% for predicting no change", "least_change_taken_as_resolved": "26%"}, "mean bond length": {"bar": "missed, with an error in a change of 2.7% among films, against a bar of 2% and 22% for predicting no change", "least_change_taken_as_resolved": "4%"}, "mean coordination number": {"bar": "missed, with an error in a change of 13% (15% among films), against a bar of 10% and 69% for predicting no change", "least_change_taken_as_resolved": "17%"}}}, "caution": "Some of these results are doubtful; see the notes after them.", "atoms_in_the_cell": {"B": 7, "N": 29, "O": 29, "Si": 31}, "density_g_per_cm3": 2.54, "youngs_modulus_gpa": 147.251, "mean_coordination": 3.789, "mean_bond_length_angstrom": 1.653, "formation_energy_ev_per_atom": -1.879, "static_dielectric_constant": 5.438, "refractive_index": 1.725, "tauc_gap_ev": 4.846, "bulk_modulus_gpa": 94.256, "shear_modulus_gpa": 59.393, "electronic_dielectric_constant": 2.916, "hse06_gap_between_levels_at_gamma_ev": 4.729, "failures": [], "structure_from_the_learned_potential": {"cubic_cell_side_angstrom": 10.609, "positions_angstrom": {"B": [[4.532, 2.276, 3.526], [3.331, 0.738, 4.859], [2.173, 4.435, 7.319], [6.789, 2.851, 7.357], [10.315, 2.758, 10.197], [8.492, 3.684, 5.493], [3.525, 5.528, 5.406]], "N": [[1.686, 7.787, 4.675], [3.963, 6.404, 4.35], [3.239, 1.638, 3.804], [7.2, 3.554, 6.116], [1.907, 1.022, 1.536], [7.418, 1.654, 7.816], [9.756, 3.014, 5.941], [10.551, 7.736, 6.367], [3.555, 10.541, 5.827], [9.602, 2.647, 8.96], [2.302, 5.398, 6.147], [8.082, 0.074, 9.622], [8.531, 9.516, 6.944], [7.527, 6.69, 2.604], [7.745, 9.448, 4.21], [5.175, 4.558, 0.385], [6.152, 10.022, 6.893], [6.872, 7.459, 5.292], [3.876, 2.233, 10.364], [3.353, 3.804, 7.842], [5.713, 3.424, 8.151], [2.37, 5.533, 10.242], [8.752, 4.1, 4.08], [4.679, 6.263, 8.623], [10.136, 6.034, 9.734], [3.894, 7.448, 0.482], [0.927, 4.285, 8.01], [4.919, 5.12, 6.014], [8.651, 8.166, 0.422]], "O": [[5.213, 2.589, 4.675], [0.716, 2.742, 3.47], [7.605, 4.936, 9.603], [10.378, 9.74, 3.972], [4.32, 1.082, 8.077], [9.107, 1.387, 3.887], [8.312, 7.17, 8.111], [9.496, 7.345, 4.014], [0.998, 7.765, 0.494], [3.724, 8.66, 2.843], [4.087, 9.192, 8.377], [9.026, 4.848, 7.502], [6.36, 6.752, 0.034], [10.301, 8.6, 8.924], [2.193, 6.532, 2.327], [2.302, 7.497, 7.644], [7.173, 2.542, 10.45], [10.11, 1.704, 0.454], [5.014, 2.59, 2.29], [4.121, 10.205, 0.678], [8.45, 10.472, 1.911], [1.846, 0.411, 9.825], [6.128, 8.745, 1.547], [6.275, 4.833, 3.824], [7.714, 4.277, 1.56], [2.778, 3.539, 1.952], [4.592, 7.733, 6.451], [10.408, 9.909, 0.475], [0.539, 3.7, 0.003]], "Si": [[9.468, 8.244, 7.588], [8.727, 5.757, 8.794], [4.148, 3.339, 1.052], [4.243, 2.55, 8.687], [10.052, 3.583, 7.534], [8.132, 1.801, 9.364], [1.538, 7.066, 6.272], [10.21, 7.674, 10.288], [0.939, 4.977, 9.65], [3.898, 7.654, 7.915], [5.92, 3.956, 5.114], [4.478, 10.325, 7.218], [2.862, 7.414, 3.494], [6.885, 4.11, 0.176], [4.494, 8.78, 1.383], [4.754, 4.79, 7.74], [7.206, 9.154, 5.845], [0.038, 8.279, 4.689], [8.942, 10.446, 3.472], [2.044, 2.254, 2.677], [4.833, 6.191, 10.367], [7.912, 7.717, 3.914], [2.288, 6.785, 0.703], [5.323, 6.807, 5.366], [3.095, 0.766, 0.25], [8.769, 9.889, 0.412], [7.206, 7.551, 1.128], [7.512, 10.553, 7.895], [9.906, 2.762, 4.23], [7.684, 4.976, 2.996], [0.708, 0.596, 0.409]]}}, "structure_relaxed_by_dft": {"cubic_cell_side_angstrom": 10.589, "positions_angstrom": {"B": [[4.543, 2.257, 3.526], [3.307, 0.73, 4.858], [2.166, 4.42, 7.305], [6.785, 2.857, 7.35], [10.289, 2.756, 10.189], [8.482, 3.701, 5.49], [3.508, 5.498, 5.374]], "N": [[1.68, 7.766, 4.666], [3.952, 6.388, 4.33], [3.242, 1.643, 3.806], [7.2, 3.576, 6.12], [1.912, 1.021, 1.529], [7.401, 1.65, 7.801], [9.745, 3.023, 5.934], [10.523, 7.707, 6.352], [3.533, 10.482, 5.803], [9.568, 2.655, 8.957], [2.286, 5.366, 6.117], [8.062, 0.067, 9.602], [8.512, 9.496, 6.926], [7.499, 6.678, 2.593], [7.716, 9.431, 4.204], [5.176, 4.554, 0.39], [6.131, 10.008, 6.883], [6.845, 7.433, 5.281], [3.879, 2.23, 10.345], [3.347, 3.796, 7.827], [5.709, 3.422, 8.144], [2.385, 5.522, 10.223], [8.747, 4.11, 4.072], [4.674, 6.258, 8.6], [10.125, 6.032, 9.723], [3.898, 7.434, 0.488], [0.929, 4.278, 8.006], [4.899, 5.095, 5.996], [8.641, 8.154, 0.431]], "O": [[5.239, 2.561, 4.669], [0.722, 2.73, 3.468], [7.592, 4.922, 9.579], [10.347, 9.727, 3.97], [4.3, 1.082, 8.051], [9.077, 1.396, 3.883], [8.285, 7.17, 8.115], [9.471, 7.339, 3.993], [1.024, 7.771, 0.48], [3.716, 8.657, 2.838], [4.066, 9.179, 8.363], [9.024, 4.857, 7.487], [6.357, 6.749, 0.017], [10.284, 8.598, 8.906], [2.185, 6.519, 2.321], [2.285, 7.466, 7.628], [7.145, 2.528, 10.444], [10.084, 1.684, 0.452], [5.019, 2.561, 2.282], [4.112, 10.186, 0.663], [8.428, 10.465, 1.909], [1.831, 0.412, 9.794], [6.121, 8.738, 1.544], [6.265, 4.81, 3.806], [7.729, 4.275, 1.547], [2.785, 3.537, 1.956], [4.574, 7.727, 6.433], [10.391, 9.876, 0.493], [0.536, 3.693, 0.027]], "Si": [[9.449, 8.232, 7.572], [8.714, 5.754, 8.785], [4.155, 3.33, 1.056], [4.238, 2.546, 8.669], [10.035, 3.577, 7.529], [8.105, 1.794, 9.356], [1.524, 7.022, 6.256], [10.204, 7.678, 10.275], [0.945, 4.965, 9.649], [3.881, 7.643, 7.9], [5.921, 3.942, 5.109], [4.456, 10.306, 7.195], [2.856, 7.405, 3.485], [6.877, 4.103, 0.179], [4.489, 8.773, 1.38], [4.748, 4.783, 7.726], [7.179, 9.127, 5.838], [0.037, 8.261, 4.68], [8.91, 10.437, 3.473], [2.051, 2.249, 2.677], [4.829, 6.181, 10.347], [7.884, 7.701, 3.903], [2.294, 6.772, 0.702], [5.296, 6.785, 5.355], [3.092, 0.768, 0.232], [8.746, 9.874, 0.416], [7.196, 7.54, 1.121], [7.499, 10.535, 7.874], [9.889, 2.767, 4.227], [7.678, 4.968, 2.984], [0.708, 0.585, 0.415]]}}, "notes_on_the_results": {"known_limit": "Over the 6 cells of amorphous Si₈₁B₁₉ oxynitride with 50% N, 8 of the 45 B atoms have only two neighbours. The learned potential's fast quench often leaves such atoms, so boron's coordination here, and the properties that depend on it, needn't be a real glass's."}, "run_times": ["melt and quench on the learned potential PET-MAD-S 1.6 (with VASP's single points, to correct its pressure), 6 runs (96 to 101 atoms): 6,659 to 8,350 s each on 4 vCPUs (AMD EPYC).", "r²SCAN+rVV10 relaxation in VASP, 6 runs (96 to 101 atoms): 214 to 578 s each on 16 vCPUs (AMD EPYC, Intel Xeon).", "r²SCAN response to a field in VASP, 4 runs (96 to 101 atoms): 630 to 1,357 s each on 16 vCPUs (AMD EPYC, Intel Xeon).", "r²SCAN+rVV10 force constants in VASP, 4 runs (96 to 101 atoms): 270 to 618 s each on 16 vCPUs (AMD EPYC, Intel Xeon).", "r²SCAN+rVV10 elastic constants in VASP, 6 runs (96 to 101 atoms): 465 to 1,030 s each on 16 vCPUs (AMD EPYC).", "HSE06 levels in VASP, 4 runs (96 to 101 atoms): 73 to 120 s each on 16 vCPUs (AMD EPYC).", "r²SCAN optical spectrum in VASP, 4 runs (96 to 101 atoms): 293 to 480 s each on 16 vCPUs (AMD EPYC, Intel Xeon).", "r²SCAN response to a field in VASP (again, by damped steps, as the Born charges had missed their sum rule) (101 atoms): 1,759 s on 16 vCPUs (AMD EPYC)."]}